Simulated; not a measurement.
{"formula": "InS", "space_group": "Pnnm", "property": "point defect", "of": {"defect": "O on S's site"}, "method": {"name": "r²SCAN supercell at one k-point, searched from several starting structures in PBEsol, corrected for its size, and set against HSE06's band edges", "program": "VASP 6.6.1, with our DFT code for the band edges and the permittivity, and pydefect 0.10.1 for the correction", "known_error": "This sort of defect wasn't checked systematically, but donors' levels deeper than 0.1 eV were 0.4 eV from measured ones on average, and anion vacancies' 0.6 eV; formation energies were 0.5 eV off for Schottky and Frenkel pairs, nearly all in halides, and a like calculation of neutral oxygen vacancies was 0.8 eV off."}, "notes": ["Charges from +2 to −2 were calculated, in a supercell of 48 atoms whose images lie 10.2 Å apart. There, at one mean-value k-point, away from Γ, VASP relaxed 16 defect structures with PBEsol, and then, with r²SCAN, the best at each charge that the defect held. A relaxation stops, often at its first step in the second functional, once it is predicted to gain under 4 meV more in the first or 8 meV in the second, and that gain is counted. One that runs out of steps may have up to 50 meV left. The size correction (after Kumagai and Oba) uses a static permittivity of 12.7 to 15.5 by axis.", "O₂ is taken as no richer than at 1000 K and 1 bar, and all else is at 0 K.", "An electron that might trap itself beside it wasn't sought. Only the nearest neighbours are listed, so longer bonds may be left out.", "The remaining notes are on the crystal's structure and ground state.", "The gap in r²SCAN is typically 20 to 30% too narrow, by our tests."], "caution": "Some of these results are doubtful; see the notes after them.", "values": {"host_band_gap_eV": 2.2, "stable_charges": [0], "transition_levels": [], "formation_energy_with_fermi_level_at_valence_band_top_eV": {"+2": 1.15, "0": 0.49, "-2": 5.31}, "formation_energy_with_fermi_level_in_mid_gap_eV": 0.49, "growth_for_these_energies": {"favours_the_defect": "most", "chemical_potentials_from_elements_at_0_K_eV": {"O": -3.09, "S": -1.4}, "in_equilibrium_with": ["solid InO from Alexandria"]}}, "structure": {"cell": {"a": 4.703, "b": 10.658, "c": 3.964}, "sites": [["In", "4g", 0.124, 0.1194, 0], ["S", "4g", 0.0417, 0.6552, 0]], "relaxed_in": "r²SCAN", "starting_structure": "a measured one from the Crystallography Open Database"}, "ground_state": {"method": "r²SCAN", "program": "our DFT code", "energy_above_hull_meV_per_atom": 0, "magnetic_order": "none"}, "notes_on_the_results": {"notes": ["Aligned by the mean electrostatic potential, HSE06's valence-band top lies 0.28 eV below r²SCAN's, and its conduction-band bottom 0.13 eV above r²SCAN's, whose gap is 1.79 eV with the supercell's settings. Unless it is said below, a deep level stays put while those edges move, so its depth changes by that edge's shift.", "The defect is neutral at every Fermi level, with no level in the gap. No positive state was found to be stable in the gap (though the crossing (+2/0) lies only 0.33 eV inside the valence band). No negative state was found to be stable in the gap (though the crossing (0/−2) lies only 0.21 eV inside the conduction band).", "At a charge of 0, it has 3 In at 2.15 Å, where S had 3 In at 2.53 to 2.56 Å, and lies 0.5 Å off the site.", "At a charge of −2 it or the atoms near it can rearrange, but the best such structure that was found misses being stable by 0.42 eV where it comes nearest: it has 3 In at 2.13 to 2.52 Å, where S had 3 In at 2.53 to 2.56 Å, and lies 0.7 Å off the site, and 2 In atoms have moved 0.6 to 0.7 Å towards the defect's site.", "Another form of this crystal is 5 meV per atom lower, so this one may be unstable to a distortion that this supercell can't hold.", "The remaining notes are on the crystal's structure and ground state.", "Its volume ends 7% larger than in the measured structure from which it began, which is beyond the usual error."]}, "run_times": {"this_property": ["Our DFT code, r²SCAN single point (8 atoms, 48 k-points): 4 s on 4 vCPUs (AMD EPYC).", "Our DFT code, HSE06 single point with band energies (8 atoms, 64 k-points, bands at 6 k-points): 62 s on 16 vCPUs (AMD EPYC).", "Our DFT code, r²SCAN single point with band energies (8 atoms, 96 k-points, bands at 4 k-points): 6 s on 4 vCPUs (AMD EPYC).", "Our DFT code, r²SCAN DFPT Γ-point phonons, permittivity and Born charges with their ground state (8 atoms, 80 k-points, further k-points of its own for the field's response): 22 s on 16 vCPUs (AMD EPYC).", "pydefect, finite-size charge corrections, 21 runs: 2 to 4 s each on 4 vCPUs (AMD EPYC), summing to 52 s.", "Its runs, timed or not, include those on the perfect crystal, and any on an element, but not those behind its hull of competing phases."]}}